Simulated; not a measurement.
{"formula": "C14H17BF2N4", "space_group": "P-1", "property": "refractive index and optical absorption", "method": {"name": "r²SCAN+rVV10 by independent particles, moved to HSE06's gap, without excitons, local fields, phonons or spin–orbit coupling", "program": "dft", "known_error": "In our tests on three crystals of molecules or rare-gas atoms the refractive index was 6 to 9% too high, partly because their relaxed cells are denser than the measured ones."}, "notes": ["Local fields, which are strong in a molecule or a molecular ion, would lower the index most along its bonds, and can halve the birefringence.", "The onsets rest on HSE06's gap, which is too narrow in such crystals, and leave out excitons, which lower a real edge and so take back much of that error, or reverse it. In our two tests, that gap lay 0.3 and 0.4 eV above the measured edge of absorption.", "Coordinates of k are in the reciprocal axes of the conventional cell."], "caution": "The crystal's structure or ground state is in some doubt; see the notes after the results.", "structure": {"cell": {"a": 7.135, "b": 7.422, "c": 13.011, "alpha": 96.19, "beta": 99.76, "gamma": 92.84}, "sites": [["C", "2i", 0.1317, 0.2552, 0.4519], ["C", "2i", 0.1789, 0.4249, 0.4219], ["C", "2i", 0.1932, 0.2713, 0.5608], ["C", "2i", 0.2037, 1.0008, 0.8229], ["C", "2i", 0.2083, 0.9312, 0.9168], ["C", "2i", 0.2084, 0.7843, 0.1077], ["C", "2i", 0.2579, 0.1845, 0.8204], ["C", "2i", 0.267, 0.5392, 0.5124], ["C", "2i", 0.2675, 0.0422, 0.0139], ["C", "2i", 0.3181, 0.2959, 0.9159], ["C", "2i", 0.3226, 0.2274, 0.0106], ["C", "2i", 0.3217, 0.8139, 0.4215], ["C", "2i", 0.3177, 0.092, 0.2042], ["C", "2i", 0.3445, 0.731, 0.5243], ["H", "2i", 0.0609, 0.1356, 0.4037], ["H", "2i", 0.0588, 0.7561, 0.0705], ["H", "2i", 0.1532, 0.4632, 0.3433], ["H", "2i", 0.1598, 0.9121, 0.7503], ["H", "2i", 0.1673, 0.7888, 0.9153], ["H", "2i", 0.1713, 0.8178, 0.3875], ["H", "2i", 0.2244, 0.755, 0.1886], ["H", "2i", 0.2184, 0.1997, 0.2071], ["H", "2i", 0.2753, 0.8116, 0.581], ["H", "2i", 0.2952, 0.6931, 0.0672], ["H", "2i", 0.3086, 0.0128, 0.2688], ["H", "2i", 0.3592, 0.4383, 0.9153], ["H", "2i", 0.3692, 0.3169, 0.0827], ["H", "2i", 0.3849, 0.953, 0.4347], ["H", "2i", 0.3912, 0.7361, 0.3646], ["H", "2i", 0.4618, 0.1565, 0.2147], ["H", "2i", 0.4957, 0.7365, 0.5602], ["B", "2i", 0.3228, 0.4651, 0.7158], ["N", "2i", 0.1821, 0.1641, 0.6371], ["N", "2i", 0.2515, 0.2593, 0.7273], ["N", "2i", 0.2754, 0.4432, 0.5957], ["N", "2i", 0.2717, 0.9728, 0.1063], ["F", "2i", 0.2156, 0.5882, 0.7634], ["F", "2i", 0.5148, 0.4974, 0.7574]], "relaxed_in": "r²SCAN+rVV10", "starting_structure": "a measured one from the Crystallography Open Database"}, "values": {"refractive_index_at_long_wavelengths": 2.15, "electronic_permittivity": 5.13, "refractive_index_at_589_nm": 1.11, "refractive_index_at_589_nm_by_polarisation": {"at 21° from c": 0.0, "at 17° from a": 1.5, "at 34° from b": 1.83}, "birefringence_at_long_wavelengths": 1.592, "birefringence_at_589_nm": 1.825, "abbe_number": null, "onset_of_direct_absorption_at_1_per_μm_eV": 1.44, "onset_above_band_gap_eV": 0.02, "onset_of_direct_absorption_at_10_per_μm_eV": 1.46, "direct_absorption_at_589_nm_per_μm": null, "efficiency_of_an_ideal_solar_cell_0.5_μm_thick_by_direct_absorption_percent": 21.9}, "ground_state": {"method": "r²SCAN+rVV10", "program": "dft", "energy_above_hull_meV_per_atom": 198, "magnetic_order": "none"}, "notes_on_the_results": {"notes": ["Every transition is moved up by 0.40 eV, which makes the least direct gap 1.44 eV, as in HSE06. That is also its band gap, to within 0.02 eV.", "The transition across r²SCAN+rVV10's least direct gap, at the zone-boundary point k = (0.5, 0, 0), is weak: its Kane energy 2|p|²/m is 0.88 eV, as a mean over polarisations. No transition at that point up to 3.0 eV higher has a mean Kane energy of 1 eV. But absorption is strong just above that gap, so the transition across the least direct gap doesn't describe the edge.", "Some polarisation reaches 1 per μm at 1.44 eV, and each has done so by 2.83 eV. But they don't all reach it at once until 4.55 eV.", "Up to 8 eV, the mean ε₂, smoothed by 0.1 eV, has 5 peaks, of which the lowest in energy and the most prominent are 13 at 1.6 eV, 1.5 at 4.6 eV, 1.9 at 5.6 eV and 2.0 at 6.8 eV.", "Light of 589 nm lies above the direct gap, so the index there is the real part of a complex one, which we haven't tested and which can change fast with the wavelength. The mean index doesn't rise from 656 nm to 486, where it is 2.05 and 1.14, so it has no Abbe number.", "The mean indices, the absorption, its onsets and the efficiency are from n and k averaged over the three principal polarisations, whose permittivities are the eigenvalues of the complex tensor. The electronic permittivity is the mean of those eigenvalues in the static limit, and so needn't be the mean index squared. At 589 nm the three polarisations have indices of 0.00, 1.50 and 1.83, and coefficients 4πk/λ of 75, under 0.01 and under 0.01 per μm. The onsets that are given for single polarisations are for linear ones, which needn't be these. Where the polarisations differ much, a real film or powder can be far from their mean, depending on its grains' size and orientation. For the first polarisation, ε₁ is negative, and a flat face would reflect nearly all of the light, so the coefficient says how fast light dies away inside the crystal, and not how much of a beam is absorbed. No mean absorption is given at that wavelength, since at least one polarisation both absorbs and has a negative ε₁, with a reflectance of over 90%, so its coefficient is no fair measure of its absorption. Strong transitions at lower photon energies push at least one polarisation's ε₁ near or below zero there. Local fields and those transitions' lifetimes would move and weaken that resonance, so the values at this wavelength are only rough.", "Sunlight (AM1.5G) offers 32.2 mA/cm² above the band gap of 1.42 eV, of which a film 500 nm thick on a mirror, with no reflection at its front, absorbs 21.4. With only the radiative loss of a perfect absorber with that gap, a film's efficiency would be 21.9%.", "At photon energies where a polarisation has a negative ε₁ and an ε₂ under 0.05, it reflects light and hardly absorbs it, so its k counts as zero in the absorption, the onsets and the efficiency. That holds for a uniform film, and for these smeared lines, which have no far tails. Lines with tails could absorb much of that light, and so could a film of very fine grains, unless all three ε₁ are negative. Counting that k would raise the efficiency from 21.9 to 32.1%.", "The remaining notes are on the crystal's structure and ground state.", "Its volume ends 5% smaller than in the measured structure from which it began. The calculation leaves out thermal and zero-point expansion.", "In our tests on crystals of molecules, so narrow a gap in r²SCAN+rVV10 was typically 25 to 40% narrower than HSE06's, which may itself be too narrow."]}, "run_times": {"this_property": ["HSE06 single point with band energies (76 atoms, 18 k-points, bands at 7 k-points): 56 s on 32 vCPUs (Intel Xeon).", "r²SCAN+rVV10 single point with independent-particle optics (76 atoms, 32 k-points, 16-point k-mesh for the optics, 282 bands, k·p interpolation between the k-points): 1.9 min on 16 vCPUs (Intel Xeon).", "r²SCAN+rVV10 single point with independent-particle optics (76 atoms, 32 k-points, 1 k-point for the optics, 89 empty bands): 57 s on 16 vCPUs (Intel Xeon).", "Together these used 75 vCPU-minutes."]}}